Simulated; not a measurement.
{"formula": "YNiC2", "space_group": "Amm2", "property": "relaxed structure and ground state", "method": {"name": "r²SCANh", "program": "dft", "in_general": "The crystal is relaxed with density functional theory in a plane-wave PAW code, using r²SCANh, a hybrid of r²SCAN with a tenth of exact exchange, with spin. DFT starts from a learned potential's guess (PET-MAD or PET-OMat) where that lies near the starting structure, and from the starting structure too where the guess goes far. A few collinear magnetic orders are tried wherever a moment survives, and the relaxation keeps the starting symmetry unless such an order lowers it. All this is at 0 K, for perfectly ordered crystals, without zero-point energy, spin–orbit coupling, a Hubbard U or long-range dispersion forces. Here r²SCAN relaxes each crystal first and searches its magnetic orders. r²SCANh then relaxes it again on a coarser k-mesh, and its energy is corrected to the usual mesh by the change that r²SCAN shows between the two. That leaves an error of about 2 meV per atom in an insulator, and up to 20 in a metal. Where both functionals give a crystal no moments and a gap of over 0.15 eV, and r²SCAN shows that the coarser mesh displaces its structure, that is corrected in the same way.", "caveats": ["Elemental Ni's magnetic order and energy are in doubt, since its d orbitals have several states. In our tests in HSE06, a ferromagnet of lower symmetry lay 0.05 eV per atom below the cubic one that was compared."]}, "notes": ["r²SCANh began from r²SCAN's result, and ran on a coarser k-mesh. Its energy is corrected to the usual mesh by the change that r²SCAN shows between the two, which in a metal leaves it uncertain by 5 to 20 meV per atom.", "Elemental Ni's magnetic order and energy are in doubt, since its d orbitals have several states. In our tests in HSE06, a ferromagnet of lower symmetry lay 0.05 eV per atom below the cubic one that was compared."], "values": {"volume_Å3_per_atom": 12.05, "density_g_per_cm3": 5.91, "formation_energy_eV_per_atom": -0.442, "band_gap_eV": 0.0, "magnetic_order": "none"}, "structure": {"cell": {"a": 3.607, "b": 4.469, "c": 5.978}, "sites": [["Y", "2a", 0, 0, 0], ["Ni", "2b", 0.5, 0, 0.3914], ["C", "4e", 0.5, 0.1522, 0.6998]], "relaxed_in": "r²SCANh", "starting_structure": "a calculated one from the Materials Project", "before_relaxation": {"space_group": "Amm2", "cell": {"a": 3.611, "b": 4.486, "c": 5.982}, "sites": [["Y", "2a", 0, 0, 0], ["Ni", "2b", 0.5, 0, 0.3897], ["C", "4e", 0.5, 0.1526, 0.6999]]}}, "notes_on_the_results": {"notes": ["Relaxed YNiC₂: space group Amm2, 4 atoms in the primitive cell, 12.05 Å³ per atom, 5.91 g/cm³", "Neighbours: Y has 8 C (4 at 2.63 and 4 at 2.66 Å) and 6 Ni (4 at 2.94 and 2 at 2.95 Å). Ni has 4 C (2 at 1.93 and 2 at 1.96 Å) and 6 Y (4 at 2.94 and 2 at 2.95 Å). C has 1 C at 1.36 Å, 2 Ni at 1.93 and 1.96 Å and 4 Y (2 at 2.63 and 2 at 2.66 Å). The shortest Y–Y distance is 3.61 Å and Ni–Ni 3.61 Å.", "Formation energy: −0.442 eV per atom, from hcp Y (space group P6_3/mmc, ferromagnetic in the lowest state that our search found in r²SCANh, unlike the real metal; the moments lower it by about 75 meV per atom), ferromagnetic fcc Ni (space group Fm-3m) and graphite (space group P6_3/mmc).", "Magnetism: no moments. No lower state with moments came from a search in r²SCAN, or from a start with high spins in r²SCANh.", "r²SCAN had relaxed the crystal to 12.11 Å³ per atom.", "Band gap (r²SCANh): none, so it is a metal."]}, "run_times": {"this_calculation": ["r²SCAN single point, 6 runs (4 atoms): from 6 s (640 k-points, light settings) to 34 s (4,500 k-points) on 4 vCPUs, summing to 76 s.", "r²SCAN relaxation (4 atoms, 800 k-points, 6 steps): 13 s on 4 vCPUs (AMD EPYC).", "r²SCAN relaxation (4 atoms, 4,050 k-points, 4 steps): 23 s on 16 vCPUs (AMD EPYC).", "r²SCANh single point, 3 runs (4 atoms, 9×9×9 k-mesh): from 49 s to 6.3 min (spin-polarised) on 16 vCPUs (Intel Xeon), summing to 9.6 min.", "r²SCANh relaxation (4 atoms, 9×9×9 k-mesh, 6 steps): 5.7 min on 16 vCPUs (Intel Xeon).", "Together these used 4.3 vCPU-hours."]}}